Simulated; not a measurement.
{"material": "HfNi₂Ga on 4H-SiC(000-1)", "family": "contacts to silicon carbide", "design": {"semiconductor": "4H-SiC", "face": "(000-1)", "contact": "HfNi2Ga"}, "name": "HfNi₂Ga on 4H-SiC(000-1)", "semiconductor": "4H-SiC", "semiconductor_face": "(000-1)", "contact": "HfNi2Ga", "contact_structure": "relaxed from COD 1523077", "contact_space_group": "Fm-3m", "spin": "none, so any magnetic order is left out", "terminating_element": null, "segregated_element": null, "method": "Periodic cells of alternating semiconductor and contact, each with two interfaces and its own orientation of the contact, which takes the strain. The learned potential PET-MAD chose each cell's endings and arrangement. Our DFT code then relaxed all but the semiconductor's middle in r²SCAN (PAW, 480 eV). A barrier joins r²SCAN's Fermi level to the bulk's HSE06 band edges through the electrostatic potential in that middle, with spin–orbit coupling in the valence edge. It is the named face's, and the interface energy is the mean of that face's and the opposite one's. The interface energy is against the bulk semiconductor and the strained contact, whose strain energy is the learned potential's, at the chemical potentials given, which are in the middle of any range that is left free, and against the pure element for any added atoms. That with no reservoir has each cell at the potentials that favour it least, of those that the two crystals allow. A relaxation has settled once its forces are under 0.12 eV/Å and the next step promises under 0.03 eV, or once they are under 0.35 eV/Å and two steps have gained under 0.03 eV.", "check_against_measurements": {"summary": "This method failed its comparison with measurements on such contacts. Against 8 published barriers of cleanly laid or reacted contacts on bare 6H-SiC, it was 0.39 eV off (root mean square), and 0.18 eV too high on average. Seven more, on oxygen-covered 3C-SiC, were 0.71 eV too low. Over all 15, the difference between two contacts was 0.51 eV off, which is worse than the 0.41 eV of predicting none, and had the right sign in only 12 of 23 pairs that differ by 0.2 eV or more. Most compounds, and interface energies, are unchecked. The calculated gaps are 0.11 to 0.14 eV under the measured ones in Hara's thesis (Kyoto University). So these values are this method's, and aren't known to be a real contact's.", "properties": {}}, "notes": ["with one cell, the barrier is that of the arrangement found, and another search could give a different one", "on this polar face the barrier is rough, as the potential's slope in the semiconductor's middle is followed in a straight line to the face", "every interface is clean and at 0 K; the search lets the outer 3 to 4 Å of each crystal mix, which for a reactive metal can take up most or all of the contact, as that may be only 11 Å thick", "the search is short and can miss the lowest arrangement, and the barriers have no image lowering or band bending", "the k-mesh is shifted to leave out the zone's centre, so states at a band's very edge aren't sampled; a negative barrier means that the Fermi level lies in the band, and its size is rough", "VASP supplied the band edges' small steps from the k-mesh to the true extrema, and the spin–orbit shift", "the search could add or remove outer atoms, so the element that meets the contact needn't be the one that usually ends this face"], "electron_barrier_eV": 1.51, "hole_barrier_eV": 1.62, "hse06_band_gap_eV": 3.14, "interface_energy_J_per_m2": 1.49, "interface_energy_with_no_reservoir_J_per_m2": 2.1, "values_are": "means over the cells", "cells_without_a_result": 0, "barrier_standard_error_eV": 0.27, "barrier_standard_error_is": "from the 0.27 eV by which such a contact's cells usually scatter", "chemical_potentials_against_the_elements_eV": {"Si": -0.36, "C": -0.36, "Hf": -0.74, "Ni": -0.37, "Ga": -0.74}, "cells": [{"contact_face": "(111)", "contact_strains_percent": [-4.5, -4.5], "area_angstrom2": 57.4, "formula": "C64Ga12Hf12Ni27Si70", "electron_barrier_eV": 1.51, "hole_barrier_eV": 1.62, "interface_energy_J_per_m2": 1.49, "rough_electron_barrier_at_the_opposite_face_eV": 0.97, "k_mesh": [4, 4, 1], "largest_force_eV_per_angstrom": 0.037, "relaxation_settled": true, "thickest_mixed_layer_angstrom": 0.5, "contact_atoms": 51, "contact_atoms_over_3.6_angstrom_from_the_semiconductors": 31, "structure_from_the_learned_potential": {"lattice_angstrom": [[6.152, 5.327, 0.0], [-7.689, 2.664, 0.0], [-0.781, 3.097, 36.827]], "species": ["Hf", "Hf", "Hf", "Hf", "Ga", "Ga", "Ga", "Ga", "Ni", "Ni", "Ni", "C", "Ni", "Ni", "Ni", "Ni", "Si", "Si", "Si", "Si", "Si", "Si", "Si", "C", "C", "C", "C", "C", "C", "C", "Si", "Si", "Si", "Si", "Si", "Si", "Si", "C", "C", "C", "C", "C", "C", "C", "Si", "Si", "Si", "Si", "Si", "Si", "Si", "C", "C", "C", "C", "C", "C", "C", "Si", "Si", "Si", "Si", "Si", "Si", "Si", "C", "C", "C", "C", "C", "C", "C", "Si", "Si", "Si", "Si", "Si", "Si", "Si", "C", "C", "C", "C", "C", "C", "C", "Si", "Si", "Si", "Si", "Si", "Si", "Si", "C", "C", "C", "C", "C", "C", "C", "Si", "Si", "Si", "Si", "Si", "Si", "Si", "C", "C", "C", "C", "C", "C", "C", "Si", "Si", "Si", "Si", "Si", "Si", "Si", "C", "C", "C", "C", "C", "C", "C", "Si", "Si", "Si", "Si", "Si", "Si", "Si", "C", "C", "C", "C", "C", "C", "C", "Si", "Si", "Si", "Si", "Si", "Si", "Si", "Ni", "Ni", "Ni", "Ni", "Hf", "Hf", "Hf", "Hf", "Ni", "Ni", "Ni", "Ni", "Ga", "Ga", "Ga", "Ga", "Ni", "Ni", "Ni", "Ni", "Hf", "Hf", "Hf", "Hf", "Ni", "Ni", "Ni", "Ni", "Ga", "Ga", "Ga", "Ga", "Ni", "Ni", "Ni", "Ni"], "cartesian_positions_angstrom": [[2.311, 6.606, -14.66], [-0.709, 4.053, -14.598], [3.049, 2.716, -14.591], [-7.68, 2.661, -14.487], [-5.181, 3.12, -13.059], [1.552, 4.466, -13.02], [-1.641, 1.944, -13.058], [-2.376, 5.629, -13.024], [4.032, 5.019, -12.69], [0.795, 2.011, -12.707], [-0.176, 6.317, -12.673], [-1.532, 7.987, -12.303], [-0.574, 3.898, -11.995], [2.158, 6.575, -12.016], [3.073, 2.888, -11.986], [-3.068, 3.571, -11.879], [-1.536, 7.993, -10.445], [1.46, 2.603, -10.444], [3.169, 5.297, -10.446], [-0.02, 5.428, -10.437], [-4.608, 2.703, -10.337], [-3.046, 5.311, -10.322], [-1.572, 2.652, -10.332], [3.05, 3.528, -9.811], [-0.014, 3.587, -9.81], [1.574, 6.213, -9.818], [-6.17, 3.527, -9.754], [-1.553, 6.249, -9.747], [-1.504, 0.888, -9.753], [-3.077, 3.555, -9.669], [-0.008, 3.571, -7.89], [3.065, 3.54, -7.89], [1.557, 6.217, -7.892], [-1.54, 6.225, -7.864], [-6.155, 3.55, -7.868], [-1.531, 0.89, -7.867], [-3.076, 3.554, -7.811], [1.538, 4.443, -7.28], [0.002, 1.79, -7.261], [0.01, 7.099, -7.262], [4.602, 4.439, -7.26], [-3.071, 1.771, -7.244], [-4.623, 4.442, -7.243], [-1.534, 4.45, -7.243], [0.001, 1.782, -5.356], [1.538, 4.442, -5.363], [-4.618, 4.444, -5.346], [4.61, 4.44, -5.356], [-3.076, 1.772, -5.346], [-1.533, 4.444, -5.346], [0.004, 7.102, -5.356], [-6.153, 3.551, -4.726], [3.073, 3.556, -4.725], [-3.076, 3.553, -4.725], [-1.538, 6.22, -4.726], [-1.535, 0.889, -4.726], [0.004, 3.554, -4.725], [1.537, 6.213, -4.725], [-6.152, 3.552, -2.832], [3.076, 3.552, -2.832], [-3.076, 3.552, -2.832], [-1.538, 6.215, -2.832], [-1.538, 0.888, -2.832], [0.0, 3.552, -2.832], [1.538, 6.215, -2.832], [-4.614, 2.664, -2.209], [-3.076, 5.327, -2.209], [-1.538, 2.664, -2.209], [0.0, 5.327, -2.209], [0.0, 0.0, -2.209], [1.538, 2.664, -2.209], [3.076, 5.327, -2.209], [-4.614, 2.664, -0.315], [-3.076, 5.327, -0.315], [-1.538, 2.664, -0.315], [0.0, 5.327, -0.315], [0.0, 0.0, -0.315], [1.538, 2.664, -0.315], [3.076, 5.327, -0.315], [-6.152, 3.552, 0.315], [3.076, 3.552, 0.315], [-3.076, 3.552, 0.315], [-1.538, 6.215, 0.315], [-1.538, 0.888, 0.315], [0.0, 3.552, 0.315], [1.538, 6.215, 0.315], [-6.152, 3.552, 2.203], [3.076, 3.552, 2.203], [-3.076, 3.552, 2.203], [-1.538, 6.215, 2.203], [-1.538, 0.888, 2.203], [0.0, 3.552, 2.203], [1.538, 6.215, 2.203], [0.0, 1.776, 2.826], [1.538, 4.44, 2.826], [-4.614, 4.44, 2.826], [4.614, 4.44, 2.826], [-3.076, 1.776, 2.826], [-1.538, 4.44, 2.826], [0.0, 7.103, 2.826], [-0.0, 1.779, 4.721], [1.538, 4.437, 4.722], [-4.614, 4.439, 4.721], [4.618, 4.438, 4.721], [-3.079, 1.772, 4.721], [-1.54, 4.44, 4.722], [0.002, 7.104, 4.722], [-6.153, 3.554, 5.354], [3.079, 3.55, 5.354], [-3.079, 3.548, 5.354], [-1.531, 6.214, 5.358], [-1.538, 0.887, 5.345], [-0.004, 3.556, 5.358], [1.534, 6.209, 5.358], [-1.538, 0.885, 7.226], [-6.159, 3.557, 7.242], [-3.079, 3.54, 7.242], [3.085, 3.551, 7.242], [-0.009, 3.562, 7.249], [-1.523, 6.214, 7.249], [1.532, 6.198, 7.249], [1.528, 2.684, 7.859], [-4.63, 2.642, 7.859], [-3.052, 5.321, 7.859], [-1.54, 2.652, 7.86], [-0.007, 0.003, 7.861], [3.084, 5.327, 7.861], [-0.0, 5.324, 7.929], [-4.647, 2.616, 9.748], [1.517, 2.711, 9.749], [-3.021, 5.317, 9.748], [-1.57, 2.642, 9.75], [0.001, 0.033, 9.751], [3.107, 5.305, 9.75], [0.0, 5.323, 9.871], [-3.121, 3.506, 10.31], [-6.165, 3.607, 10.312], [3.135, 3.53, 10.311], [-1.538, 0.884, 10.398], [-0.092, 3.533, 10.463], [-1.504, 6.297, 10.462], [1.595, 6.139, 10.462], [-3.564, 3.475, 12.139], [-5.975, 4.01, 12.141], [3.386, 3.167, 12.142], [-1.536, 0.883, 12.323], [-1.392, 6.717, 12.408], [-0.512, 3.418, 12.409], [1.907, 5.837, 12.409], [1.55, 3.545, 13.313], [-5.384, 2.231, 13.309], [-2.315, 4.871, 13.313], [-4.612, 4.437, 14.377], [-2.873, 2.404, 14.464], [3.966, 4.292, 14.47], [0.453, 1.275, 14.469], [0.002, 5.324, 14.463], [-5.349, 2.313, 15.777], [1.605, 3.474, 15.784], [-2.405, 4.862, 15.783], [-1.536, 0.886, 16.047], [-0.766, 3.117, 16.516], [2.298, 5.76, 16.525], [-1.53, 7.094, 16.531], [-4.615, 4.441, 16.779], [0.0, 5.324, 16.994], [3.849, 3.992, 17.248], [-3.078, 2.662, 17.236], [0.77, 1.332, 17.252], [-2.186, 4.896, 18.429], [1.457, 3.639, 18.431], [-5.415, 2.102, 18.405], [-1.543, 0.893, 18.53], [2.314, 5.765, 19.71], [-1.546, 7.108, 19.696], [-0.77, 3.098, 19.754], [-4.61, 4.439, 19.46], [-0.006, 5.314, 20.39], [3.838, 3.966, 20.326], [-3.083, 2.686, 20.273], [0.794, 1.345, 20.266], [-2.322, 4.895, 21.12], [1.56, 3.544, 21.118], [-5.379, 2.225, 21.047], [-1.545, 0.878, 21.159]]}, "structure_relaxed_in_r2scan": {"lattice_angstrom": [[6.152, 5.327, 0.0], [-7.689, 2.664, 0.0], [-0.75, 3.098, 36.801]], "species": ["Hf", "Hf", "Hf", "Hf", "Ga", "Ga", "Ga", "Ga", "Ni", "Ni", "Ni", "C", "Ni", "Ni", "Ni", "Ni", "Si", "Si", "Si", "Si", "Si", "Si", "Si", "C", "C", "C", "C", "C", "C", "C", "Si", "Si", "Si", "Si", "Si", "Si", "Si", "C", "C", "C", "C", "C", "C", "C", "Si", "Si", "Si", "Si", "Si", "Si", "Si", "C", "C", "C", "C", "C", "C", "C", "Si", "Si", "Si", "Si", "Si", "Si", "Si", "C", "C", "C", "C", "C", "C", "C", "Si", "Si", "Si", "Si", "Si", "Si", "Si", "C", "C", "C", "C", "C", "C", "C", "Si", "Si", "Si", "Si", "Si", "Si", "Si", "C", "C", "C", "C", "C", "C", "C", "Si", "Si", "Si", "Si", "Si", "Si", "Si", "C", "C", "C", "C", "C", "C", "C", "Si", "Si", "Si", "Si", "Si", "Si", "Si", "C", "C", "C", "C", "C", "C", "C", "Si", "Si", "Si", "Si", "Si", "Si", "Si", "C", "C", "C", "C", "C", "C", "C", "Si", "Si", "Si", "Si", "Si", "Si", "Si", "Ni", "Ni", "Ni", "Ni", "Hf", "Hf", "Hf", "Hf", "Ni", "Ni", "Ni", "Ni", "Ga", "Ga", "Ga", "Ga", "Ni", "Ni", "Ni", "Ni", "Hf", "Hf", "Hf", "Hf", "Ni", "Ni", "Ni", "Ni", "Ga", "Ga", "Ga", "Ga", "Ni", "Ni", "Ni", "Ni"], "cartesian_positions_angstrom": [[2.299, 6.611, -14.633], [-0.711, 4.03, -14.605], [3.024, 2.702, -14.616], [-7.69, 2.682, -14.483], [-5.202, 3.124, -13.05], [1.542, 4.449, -13.039], [-1.661, 1.95, -13.057], [-2.39, 5.604, -13.047], [4.036, 5.015, -12.643], [0.781, 2.029, -12.669], [-0.182, 6.291, -12.664], [-1.498, 7.994, -12.311], [-0.598, 3.898, -12.027], [2.152, 6.57, -12.046], [3.078, 2.883, -12.027], [-3.088, 3.563, -11.842], [-1.529, 7.994, -10.448], [1.474, 2.598, -10.452], [3.167, 5.309, -10.45], [-0.025, 5.424, -10.453], [-4.612, 2.685, -10.326], [-3.058, 5.324, -10.324], [-1.553, 2.657, -10.33], [3.049, 3.539, -9.801], [0.001, 3.587, -9.804], [1.569, 6.204, -9.802], [-6.162, 3.526, -9.741], [-1.554, 6.248, -9.742], [-1.5, 0.892, -9.749], [-3.073, 3.555, -9.683], [-0.003, 3.571, -7.892], [3.066, 3.542, -7.89], [1.557, 6.214, -7.889], [-1.541, 6.225, -7.865], [-6.153, 3.546, -7.864], [-1.526, 0.891, -7.867], [-3.074, 3.554, -7.821], [1.539, 4.442, -7.268], [0.006, 1.791, -7.254], [0.01, 7.097, -7.253], [4.604, 4.44, -7.254], [-3.07, 1.772, -7.244], [-4.618, 4.442, -7.242], [-1.533, 4.448, -7.243], [0.003, 1.783, -5.355], [1.539, 4.441, -5.36], [-4.616, 4.444, -5.347], [4.61, 4.441, -5.355], [-3.074, 1.774, -5.348], [-1.533, 4.443, -5.348], [0.004, 7.101, -5.354], [-6.152, 3.551, -4.725], [3.074, 3.555, -4.723], [-3.075, 3.553, -4.724], [-1.539, 6.219, -4.725], [-1.534, 0.89, -4.725], [0.003, 3.555, -4.723], [1.54, 6.214, -4.724], [-6.152, 3.552, -2.832], [3.076, 3.552, -2.832], [-3.076, 3.552, -2.832], [-1.538, 6.215, -2.832], [-1.538, 0.888, -2.832], [0.0, 3.552, -2.832], [1.538, 6.215, -2.832], [-4.614, 2.664, -2.209], [-3.076, 5.327, -2.209], [-1.538, 2.664, -2.209], [0.0, 5.327, -2.209], [0.0, 0.0, -2.209], [1.538, 2.664, -2.209], [3.076, 5.327, -2.209], [-4.614, 2.664, -0.315], [-3.076, 5.327, -0.315], [-1.538, 2.664, -0.315], [0.0, 5.327, -0.315], [0.0, 0.0, -0.315], [1.538, 2.664, -0.315], [3.076, 5.327, -0.315], [-6.152, 3.552, 0.315], [3.076, 3.552, 0.315], [-3.076, 3.552, 0.315], [-1.538, 6.215, 0.315], [-1.538, 0.888, 0.315], [0.0, 3.552, 0.315], [1.538, 6.215, 0.315], [-6.152, 3.552, 2.203], [3.076, 3.552, 2.203], [-3.076, 3.552, 2.203], [-1.538, 6.215, 2.203], [-1.538, 0.888, 2.203], [0.0, 3.552, 2.203], [1.538, 6.215, 2.203], [0.0, 1.776, 2.826], [1.538, 4.44, 2.826], [-4.614, 4.44, 2.826], [4.614, 4.44, 2.826], [-3.076, 1.776, 2.826], [-1.538, 4.44, 2.826], [0.0, 7.103, 2.826], [-0.001, 1.78, 4.722], [1.537, 4.437, 4.723], [-4.614, 4.439, 4.722], [4.617, 4.438, 4.722], [-3.079, 1.773, 4.723], [-1.54, 4.44, 4.723], [0.001, 7.104, 4.723], [-6.153, 3.555, 5.352], [3.079, 3.55, 5.35], [-3.08, 3.548, 5.351], [-1.532, 6.215, 5.356], [-1.538, 0.888, 5.343], [-0.005, 3.557, 5.355], [1.534, 6.208, 5.356], [-1.539, 0.887, 7.228], [-6.161, 3.558, 7.243], [-3.079, 3.541, 7.243], [3.084, 3.555, 7.241], [-0.011, 3.563, 7.249], [-1.525, 6.217, 7.25], [1.531, 6.2, 7.249], [1.528, 2.688, 7.854], [-4.631, 2.643, 7.852], [-3.054, 5.322, 7.855], [-1.543, 2.654, 7.857], [-0.008, 0.007, 7.858], [3.085, 5.328, 7.857], [-0.002, 5.327, 7.924], [-4.64, 2.621, 9.742], [1.514, 2.707, 9.745], [-3.031, 5.324, 9.746], [-1.573, 2.64, 9.751], [-0.003, 0.038, 9.753], [3.109, 5.307, 9.75], [-0.002, 5.325, 9.872], [-3.12, 3.511, 10.313], [-6.163, 3.607, 10.31], [3.127, 3.534, 10.321], [-1.541, 0.885, 10.406], [-0.096, 3.532, 10.466], [-1.508, 6.304, 10.467], [1.599, 6.142, 10.462], [-3.57, 3.497, 12.136], [-5.933, 4.004, 12.128], [3.372, 3.146, 12.148], [-1.559, 0.88, 12.341], [-1.387, 6.704, 12.4], [-0.508, 3.438, 12.402], [1.891, 5.834, 12.394], [1.54, 3.513, 13.314], [-5.376, 2.232, 13.303], [-2.341, 4.887, 13.314], [-4.646, 4.428, 14.415], [-2.9, 2.426, 14.463], [3.939, 4.254, 14.502], [0.443, 1.265, 14.424], [0.001, 5.33, 14.459], [-5.36, 2.298, 15.769], [1.598, 3.493, 15.786], [-2.396, 4.859, 15.796], [-1.548, 0.883, 16.001], [-0.773, 3.131, 16.533], [2.289, 5.752, 16.575], [-1.533, 7.076, 16.568], [-4.603, 4.45, 16.811], [0.006, 5.323, 17.068], [3.864, 4.015, 17.276], [-3.068, 2.638, 17.183], [0.753, 1.335, 17.086], [-2.229, 4.864, 18.429], [1.481, 3.56, 18.422], [-5.406, 2.193, 18.384], [-1.488, 0.925, 18.5], [2.335, 5.777, 19.609], [-1.526, 7.104, 19.655], [-0.749, 3.105, 19.764], [-4.588, 4.45, 19.574], [0.02, 5.322, 20.252], [3.858, 3.992, 20.246], [-3.059, 2.673, 20.229], [0.8, 1.337, 20.246], [-2.294, 4.895, 21.124], [1.559, 3.545, 21.114], [-5.363, 2.216, 21.019], [-1.537, 0.886, 21.163]]}}], "notes_on_the_results": {"notes": ["the search could add or remove atoms at the chemical potentials given, as if from a reservoir, and the interface energy includes what that gained; had the two crystals been their only source, with pure elements left over, the same cells would give 2.10 J/m², or less if those elements reacted in turn"]}, "run_times": ["structure search with the learned potential PET-MAD (185 atoms): 724 s on 16 vCPUs (AMD EPYC).", "r²SCAN relaxation in our DFT code (185 atoms): 228 s on 16 vCPUs (Intel Xeon).", "r²SCAN single point in our DFT code (185 atoms): 1,664 s on 16 vCPUs (Intel Xeon)."]}